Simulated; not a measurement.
{"formula": "NdVO4", "space_group": "I4_1/amd", "property": "effective masses", "method": {"name": "r²SCAN without spin–orbit coupling or phonons, as the bare bands' conductivity masses, averaged over each edge's carriers at 300 K", "program": "Our DFT code and BoltzTraP2 26.3.1"}, "notes": ["A carrier's mass is the harmonic mean over directions.", "The distance to the next band is the least at one k-point, among the states within 0.1 eV of the edge.", "Real 4f levels, which are left out, can lie within the gap, and then take the place of a band edge.", "The remaining notes are on the crystal's structure and ground state.", "Nd is calculated as trivalent, with its 4f electrons held in the core, so their moment and levels are left out. Its PAW file is pslibrary's, regenerated with an added f projector that was set by agreement with VASP.", "The gap in r²SCAN is usually too narrow, but the 4f levels that are left out, above all Pr's and Tb's, can really lie inside a wide gap, and make the real one narrower still."], "caution": "Some of these results are doubtful; see the notes after them.", "structure": {"origin_choice": 2, "cell": {"a": 7.362, "c": 6.437}, "sites": [["Nd", "4a", 0, 0.75, 0.125], ["V", "4b", 0, 0.25, 0.375], ["O", "16h", 0, 0.0707, 0.2062]], "relaxed_in": "r²SCAN", "starting_structure": "a measured one from the Crystallography Open Database"}, "values": {"electron_mass_mₑ": 1.1, "electron_masses_by_direction_mₑ": {"in the ab plane": 1.3, "along c": 0.96}, "electron_density_of_states_mass_mₑ": 1.1, "effective_density_of_conduction_states_at_300_K_per_cm3": 3e+19, "conduction_bottom_at": "Γ", "distance_to_the_next_conduction_band_eV": 0.72, "hole_mass_mₑ": 4.2, "hole_masses_by_direction_mₑ": {"in the ab plane": 3.5, "along c": 7.2}, "hole_density_of_states_mass_mₑ": 7.7, "effective_density_of_valence_states_at_300_K_per_cm3": 5.3e+20, "valence_top_at": "Γ", "distance_to_the_next_valence_band_eV": 0.0}, "ground_state": {"method": "r²SCAN", "program": "our DFT code", "energy_above_hull_meV_per_atom": 0, "magnetic_order_without_4f_moments": "none"}, "notes_on_the_results": {"notes": ["The remaining notes are on the crystal's structure and ground state.", "An estimate puts this formula's other structure higher. It rests on a stored DFT result in our DFT code's r²SCAN+rVV10, shifted by a fit to the scale of our DFT code's r²SCAN. Only the shift depends on a structure that a learned potential relaxed."], "on_the_method": {"known_error": "We have no test on bands as narrow as its holes', whose masses depend strongly on the functional, and whose real carriers often hop as small polarons."}}, "run_times": {"this_property": ["Our DFT code, r²SCAN single point with band energies, 3 runs (12 atoms, 45 k-points): from 6 s (bands at 1 k-point) to 11 s (bands at 69 k-points) on 4 vCPUs (AMD EPYC), summing to 26 s.", "Our DFT code, r²SCAN single point with band energies, 4 runs (12 atoms, 45 k-points): from 8 s (bands at 251 k-points) to 11 s (bands at 320 k-points) on 16 vCPUs (AMD EPYC), summing to 39 s.", "BoltzTraP2, band interpolation and Boltzmann transport (12 atoms, 7 bands, 558 irreducible k-points): 23 s on 4 vCPUs (Intel Xeon).", "Together these used 14 vCPU-minutes."]}}